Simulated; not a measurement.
{"formula": "CaF2", "space_group": "P6_3/mmc", "property": "elastic stiffness", "method": {"name": "r²SCAN, from the stresses under strains of about 1% with the atoms relaxed, at 0 K", "program": "dft", "known_error": "In our tests of r²SCAN on semiconductors and insulators without moments, the bulk modulus was typically 6% from the measured one (167 crystals), and the shear modulus 4%, mostly too high (57)."}, "notes": ["The constants are the independent ones, in Voigt's notation, with x along a and y in the plane of a and b.", "The remaining notes are on the crystal's structure and ground state.", "The gap of a halide in r²SCAN is typically 25 to 35% too narrow, by our tests."], "values": {"bulk_modulus_GPa": null, "shear_modulus_GPa": null, "young_modulus_GPa": null, "poisson_ratio": null, "elastically_stable": false, "elastic_constants_GPa": {"C11": 108, "C12": 192, "C13": 53.7, "C33": 67.8, "C44": 48.6}, "density_g_per_cm3": 3.6}, "measured": ["Measured on CaF2 (Fm-3m): density 3.19 g/cm³ (single crystal).", "Measured on CaF2 (fluorite, Fm-3m): density 3.2 g/cm³ (specific gravity).", "Measured on CaF2 (cubic, Fm-3m): density 3.18 g/cm³ (293 K)."], "structure": {"cell": {"a": 3.861, "c": 5.579}, "sites": [["Ca", "2c", "1/3", "2/3", 0.25], ["F", "2a", 0, 0, 0], ["F", "2d", "1/3", "2/3", 0.75]], "relaxed_in": "r²SCAN", "starting_structure": "a calculated one from the Materials Cloud three-dimensional crystals database, as copied in the data set Massive Atomic Diversity"}, "ground_state": {"method": "r²SCAN", "program": "dft", "energy_above_hull_meV_per_atom": 191, "magnetic_order": "none"}, "notes_on_the_results": {"notes": ["The crystal is mechanically unstable, and has no moduli: the strain ε₆ lowers its energy.", "The remaining notes are on the crystal's structure and ground state.", "The crystal lies 191 meV per atom above another structure of this formula, a measured one (COD 2300449) in space group Fm-3m."]}, "run_times": {"this_property": ["r²SCAN relaxation in a fixed cell for the elastic constants, 3 runs (6 atoms, 384 k-points, 1 step): 5 s each on 4 vCPUs (AMD EPYC), summing to 15 s.", "r²SCAN relaxation in a fixed cell for the elastic constants, 2 runs (6 atoms, 384 k-points, 4 steps): 8 s each on 16 vCPUs (AMD EPYC).", "Together these used 5.3 vCPU-minutes."]}}